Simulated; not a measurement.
{"formula": "Ta3V8Pt", "space_group": "R3m", "property": "Bader charges", "method": {"name": "r²SCAN, with Bader's analysis of the density", "program": "our DFT code", "known_error": "In our tests on over 100 crystals, our DFT code's and VASP's mean charges of an element differed by 0.01 e in the median, and by about 0.3 e at most, in perchlorates, where our DFT code's match a calculation with all the electrons."}, "notes": ["Sites are numbered by element in the order of the structure's list, and are given only where an element's atoms differ by 0.05 e or more.", "A Bader charge is not an oxidation state: in a salt it's usually smaller, and in an alloy it also counts how the atoms share the space.", "Our own script averages the atoms' charges, and gives any maximum of the density on a bond between two like atoms of a non-metal or metalloid to those atoms.", "Electrons between the atoms, as in an electride, count as an atom's unless the density has a maximum there.", "The values leave out spin–orbit coupling."], "structure": {"cell": {"a": 5.009, "c": 24.186}, "sites": [["Ta", "3a", 0, 0, 0], ["Ta", "3a", 0, 0, 0.1239], ["Ta", "3a", 0, 0, 0.4982], ["V", "3a", 0, 0, 0.3116], ["V", "3a", 0, 0, 0.8124], ["V", "9b", 0.1653, 0.8347, 0.3937], ["V", "9b", 0.1666, 0.8334, 0.896], ["Pt", "3a", 0, 0, 0.6228]], "relaxed_in": "r²SCAN", "starting_structure": "a calculated one from the Alexandria database"}, "values": {"mean_charges_e": {"Ta": 0.37, "V": 0.09, "Pt": -1.84}, "charges_of_unlike_sites_e": {"V1": 0.13, "V2": 0.02, "V3": 0.06, "V4": 0.13}, "mean_basin_volumes_Å3": {"Ta": 17.3, "V": 12.5, "Pt": 23.2}}, "ground_state": {"method": "r²SCAN", "program": "our DFT code", "energy_above_hull_meV_per_atom": 86, "magnetic_order": "none"}, "run_times": {"this_property": ["Our DFT code, r²SCAN single point with Bader charges (12 atoms, 500 k-points): 2.0 min on 4 vCPUs (Intel Xeon)."]}}